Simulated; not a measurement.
{"material": "Cu(001) on MgSiN₂(100) (β-NaFeO₂ structure)", "family": "metal films on covalent crystals", "design": {"metal": "Cu(001)", "substrate": "MgSiN2(100)"}, "interface": "Cu(001) on MgSiN₂(100) (β-NaFeO₂ structure)", "metal_structure": "fcc", "model": "A clean film on a clean face, at 0 K. It is strained to a common cell with at least six of its atoms to a layer, and never to a smaller one or a multiple of that, even where the two lattices match, so it usually meets the face at many different sites. The work of adhesion is the work to part them, or twice the metal's surface energy if that is less. The contact angle follows from it by the Young–Dupré equation.", "method": "r²SCAN+rVV10 with PAW at 450 eV, in the DFT code. The learned potential PET-MAD searched for the face's reconstruction and the film's placing, and DFT relaxed the lowest that it found, with the ceramic's lower half held and the film's outer layers rigid. There is no dipole correction. Each material's crystal and surface energy, and an insulator's band edges, were calculated once beforehand, and aren't among this design's timed runs.", "check_against_measurements": {"summary": "This method failed its check. The work of adhesion was compared with published wetting, mostly read at second hand. Nearly all is of liquid drops, whose works were divided by 0.78, the median ratio of the liquids' measured tensions to the calculated surface energies. On 27 pairs, changes were 0.65 J/m² off, where 0.45 was allowed and predicting none gives 0.61, and the values were 0.7 J/m² too high on average, perhaps because the measured faces were oxidised. Changes of metal on one crystal were 0.44 off, against 0.70, and changes of crystal 0.92, against 0.36. The angle was not scored, and the height and the barrier are unchecked. Only six of the listed crystals were compared, and no film of Sb, Bi or a compound.", "properties": {}}, "work_of_adhesion_J_per_m2": 1.96, "work_to_part_J_per_m2": 1.96, "work_to_part_before_sides_relax_J_per_m2": 2.7, "work_to_part_by_PET_MAD_J_per_m2": 1.53, "given_back_as_sides_relax_J_per_m2": {"film": 0.14, "ceramic": 0.6}, "contact_angle_degrees": 92, "metal_surface_energy_J_per_m2": 2.02, "ceramic_surface_energy_mean_of_both_faces_J_per_m2": 2.28, "first_layer_above_highest_ceramic_atom_angstrom": 1.88, "first_layer_to_nearest_ceramic_atom": {"Cu–N": {"least_angstrom": 1.93, "mean_angstrom": 2.59, "film_atoms": 10, "film_atoms_near_the_least": 5, "near_means_within_angstrom": 0.35}, "Cu–Mg": {"least_angstrom": 2.52, "mean_angstrom": 2.97, "film_atoms": 10, "film_atoms_near_the_least": 4, "near_means_within_angstrom": 0.35}, "Cu–Si": {"least_angstrom": 2.36, "mean_angstrom": 2.95, "film_atoms": 10, "film_atoms_near_the_least": 3, "near_means_within_angstrom": 0.35}}, "in_the_top_angstrom_of_a_cell_of_the_bare_face": "3 N, 2 Mg and 2 Si", "area_angstrom2": 64.2, "film_principal_strains": [0.0237, -0.0113], "angle_as_laid_between_film_shortest_in_plane_bond_and_face_shortest_repeat_degrees": 0.0, "k_mesh": [5, 2, 1], "electron_barrier_with_HSE06_edges_eV": 3.28, "ceramic_HSE06_gap_on_its_mesh_eV": 5.58, "barrier_range_over_the_middle_atoms_eV": 0.57, "barrier_definition": "The bulk's HSE06 conduction edge, lined up on the electrostatic potential at the slab's middle atoms, less the slab's r²SCAN+rVV10 Fermi level. The range is the span of those atoms' line-ups. That span is between single sites of a thin, relaxed slab, and isn't the mean's error. In 173 test designs the innermost atoms alone moved the mean by at most about 0.25 eV.", "bulk_HSE06_and_r2SCAN_edges_seconds_on_16_CPUs": 57, "crystals": ["MgSiN₂ is indexed in Pna21, with a = 5.263 Å, b = 6.444 Å, c = 4.979 Å, as DFT relaxed it. It started from the Materials Project's entry mp-3677, which PET-MAD relaxed first."], "structure_relaxed_by_PET_MAD": {"cell_angstrom": [[0.0, 4.979, 0.0], [-12.888, 0.0, 0.0], [0.0, 0.0, 27.277]], "elements": ["N", "N", "Mg", "Mg", "Si", "Si", "N", "N", "N", "N", "Si", "Si", "Mg", "Mg", "N", "N", "N", "N", "Mg", "Mg", "Si", "Si", "N", "N", "N", "N", "Si", "Si", "Mg", "Mg", "N", "N", "N", "N", "Mg", "Mg", "Si", "Si", "N", "N", "N", "N", "Si", "Si", "Mg", "Mg", "N", "N", "N", "N", "Mg", "Mg", "Si", "Si", "N", "N", "N", "N", "Si", "Si", "Mg", "Mg", "N", "N", "Cu", "Cu", "Cu", "Cu", "Cu", "Cu", "Cu", "Cu", "Cu", "Cu", "Cu", "Cu", "Cu", "Cu", "Cu", "Cu", "Cu", "Cu", "Cu", "Cu", "Cu", "Cu", "Cu", "Cu", "Cu", "Cu", "Cu", "Cu", "Cu", "Cu", "Cu", "Cu", "Cu", "Cu", "Cu", "Cu", "Cu", "Cu", "Cu", "Cu"], "positions_angstrom": [[-5.499, 4.513, 5.5], [-11.943, 4.513, 5.5], [-5.625, 2.503, 5.537], [-12.069, 2.503, 5.537], [-2.481, 2.601, 6.056], [-8.925, 2.601, 6.056], [-2.608, 4.218, 5.852], [-9.052, 4.218, 5.852], [-3.867, 1.714, 6.28], [-10.311, 1.714, 6.28], [-4.124, 4.934, 6.349], [-10.567, 4.934, 6.349], [-0.771, 4.92, 6.391], [-7.215, 4.92, 6.391], [-0.985, 2.024, 6.592], [-7.428, 2.024, 6.592], [-4.21, 4.555, 8.116], [-10.654, 4.555, 8.116], [-4.063, 2.438, 8.281], [-10.506, 2.438, 8.281], [-0.795, 2.505, 8.318], [-7.239, 2.505, 8.318], [-0.62, 4.223, 8.411], [-7.064, 4.223, 8.411], [-5.841, 1.727, 8.925], [-12.285, 1.727, 8.925], [-5.635, 0.001, 9.025], [-12.079, 0.001, 9.025], [-2.43, 4.919, 9.099], [-8.874, 4.919, 9.099], [-2.22, 2.043, 9.228], [-8.664, 2.043, 9.228], [-5.468, 4.538, 10.72], [-11.887, 4.54, 10.721], [-5.671, 2.435, 10.871], [-12.098, 2.435, 10.871], [-2.421, 2.491, 10.928], [-8.853, 2.491, 10.948], [-2.621, 4.22, 11.039], [-9.044, 4.221, 11.055], [-3.854, 1.733, 11.544], [-10.28, 1.735, 11.573], [-4.052, 0.009, 11.637], [-10.477, 0.007, 11.653], [-0.802, 4.922, 11.698], [-7.236, 4.914, 11.761], [-0.997, 2.051, 11.852], [-7.442, 2.054, 11.921], [-4.269, 4.52, 13.323], [-10.69, 4.524, 13.352], [-4.044, 2.441, 13.517], [-10.481, 2.44, 13.553], [-0.871, 2.467, 13.57], [-7.302, 2.467, 13.646], [-0.645, 4.204, 13.646], [-7.087, 4.206, 13.75], [-5.842, 1.71, 14.268], [-12.307, 1.714, 14.187], [-5.637, -0.006, 14.303], [-12.121, 0.006, 14.232], [-2.47, -0.031, 14.268], [-8.905, -0.026, 14.336], [-2.285, 2.016, 14.413], [-8.71, 2.011, 14.549], [-12.5, 4.221, 16.474], [-10.036, 4.27, 16.576], [-7.287, 4.23, 16.438], [-4.761, 4.258, 16.444], [-15.092, 4.22, 16.685], [-12.407, 6.697, 16.254], [-9.855, 6.792, 16.341], [-7.431, 6.728, 16.319], [-4.946, 6.736, 16.261], [-15.151, 6.766, 16.345], [-13.784, 5.519, 18.193], [-11.246, 5.531, 18.211], [-8.637, 5.498, 18.178], [-6.096, 5.509, 18.184], [-3.536, 5.53, 18.19], [-13.766, 2.945, 18.209], [-11.242, 2.949, 18.204], [-8.635, 3.006, 18.198], [-6.086, 2.973, 18.185], [-3.562, 2.956, 18.203], [-12.526, 4.241, 19.996], [-9.949, 4.241, 19.996], [-7.371, 4.241, 19.996], [-4.794, 4.241, 19.996], [-15.104, 4.241, 19.996], [-12.526, 6.73, 19.996], [-9.949, 6.73, 19.996], [-7.371, 6.73, 19.996], [-4.794, 6.73, 19.996], [-15.104, 6.73, 19.996], [-13.815, 5.486, 21.777], [-11.238, 5.486, 21.777], [-8.66, 5.486, 21.777], [-6.083, 5.486, 21.777], [-3.505, 5.486, 21.777], [-13.815, 2.996, 21.777], [-11.238, 2.996, 21.777], [-8.66, 2.996, 21.777], [-6.083, 2.996, 21.777], [-3.505, 2.996, 21.777]]}, "structure_relaxed_by_DFT": {"cell_angstrom": [[0.0, 4.979, 0.0], [-12.888, 0.0, 0.0], [0.0, 0.0, 27.277]], "elements": ["N", "N", "Mg", "Mg", "Si", "Si", "N", "N", "N", "N", "Si", "Si", "Mg", "Mg", "N", "N", "N", "N", "Mg", "Mg", "Si", "Si", "N", "N", "N", "N", "Si", "Si", "Mg", "Mg", "N", "N", "N", "N", "Mg", "Mg", "Si", "Si", "N", "N", "N", "N", "Si", "Si", "Mg", "Mg", "N", "N", "N", "N", "Mg", "Mg", "Si", "Si", "N", "N", "N", "N", "Si", "Si", "Mg", "Mg", "N", "N", "Cu", "Cu", "Cu", "Cu", "Cu", "Cu", "Cu", "Cu", "Cu", "Cu", "Cu", "Cu", "Cu", "Cu", "Cu", "Cu", "Cu", "Cu", "Cu", "Cu", "Cu", "Cu", "Cu", "Cu", "Cu", "Cu", "Cu", "Cu", "Cu", "Cu", "Cu", "Cu", "Cu", "Cu", "Cu", "Cu", "Cu", "Cu", "Cu", "Cu"], "positions_angstrom": [[-5.499, 4.513, 5.5], [-11.943, 4.513, 5.5], [-5.625, 2.503, 5.537], [-12.069, 2.503, 5.537], [-2.481, 2.601, 6.056], [-8.925, 2.601, 6.056], [-2.608, 4.218, 5.852], [-9.052, 4.218, 5.852], [-3.867, 1.714, 6.28], [-10.311, 1.714, 6.28], [-4.124, 4.934, 6.349], [-10.567, 4.934, 6.349], [-0.771, 4.92, 6.391], [-7.215, 4.92, 6.391], [-0.985, 2.024, 6.592], [-7.428, 2.024, 6.592], [-4.21, 4.555, 8.116], [-10.654, 4.555, 8.116], [-4.063, 2.438, 8.281], [-10.506, 2.438, 8.281], [-0.795, 2.505, 8.318], [-7.239, 2.505, 8.318], [-0.62, 4.223, 8.411], [-7.064, 4.223, 8.411], [-5.841, 1.727, 8.925], [-12.285, 1.727, 8.925], [-5.635, 0.001, 9.025], [-12.079, 0.001, 9.025], [-2.43, 4.919, 9.099], [-8.874, 4.919, 9.099], [-2.22, 2.043, 9.228], [-8.664, 2.043, 9.228], [-5.467, 4.53, 10.716], [-11.882, 4.531, 10.716], [-5.665, 2.431, 10.865], [-12.091, 2.432, 10.865], [-2.417, 2.484, 10.924], [-8.848, 2.485, 10.943], [-2.618, 4.213, 11.034], [-9.038, 4.215, 11.051], [-3.851, 1.724, 11.536], [-10.275, 1.726, 11.567], [-4.049, -0.003, 11.634], [-10.472, -0.004, 11.651], [-0.798, 4.916, 11.697], [-7.23, 4.906, 11.77], [-0.989, 2.034, 11.832], [-7.434, 2.039, 11.908], [-4.268, 4.498, 13.305], [-10.683, 4.5, 13.336], [-4.051, 2.423, 13.508], [-10.484, 2.42, 13.542], [-0.861, 2.452, 13.549], [-7.294, 2.452, 13.632], [-0.635, 4.181, 13.62], [-7.078, 4.184, 13.738], [-5.842, 1.687, 14.263], [-12.307, 1.69, 14.17], [-5.621, -0.038, 14.32], [-12.111, -0.024, 14.234], [-2.466, -0.07, 14.265], [-8.904, -0.067, 14.349], [-2.282, 1.988, 14.368], [-8.707, 1.982, 14.518], [-12.496, 4.242, 16.455], [-10.03, 4.29, 16.569], [-7.312, 4.246, 16.463], [-4.779, 4.264, 16.432], [-15.106, 4.231, 16.674], [-12.384, 6.726, 16.227], [-9.83, 6.814, 16.288], [-7.429, 6.741, 16.299], [-4.966, 6.742, 16.245], [-15.178, 6.773, 16.291], [-13.79, 5.537, 18.155], [-11.25, 5.55, 18.18], [-8.647, 5.517, 18.153], [-6.099, 5.521, 18.172], [-3.542, 5.543, 18.157], [-13.764, 2.959, 18.16], [-11.242, 2.967, 18.174], [-8.646, 3.013, 18.17], [-6.089, 2.982, 18.162], [-3.57, 2.966, 18.17], [-12.53, 4.254, 19.942], [-9.952, 4.254, 19.942], [-7.375, 4.254, 19.942], [-4.797, 4.254, 19.942], [-15.108, 4.254, 19.942], [-12.53, 6.743, 19.942], [-9.952, 6.743, 19.942], [-7.375, 6.743, 19.942], [-4.797, 6.743, 19.942], [-15.108, 6.743, 19.942], [-13.819, 5.499, 21.723], [-11.241, 5.499, 21.723], [-8.664, 5.499, 21.723], [-6.086, 5.499, 21.723], [-3.509, 5.499, 21.723], [-13.819, 3.009, 21.723], [-11.241, 3.009, 21.723], [-8.664, 3.009, 21.723], [-6.086, 3.009, 21.723], [-3.509, 3.009, 21.723]]}, "run_times": ["search of a film's placings with PET-MAD (104 atoms): 59 s on 16 vCPUs (Intel Xeon).", "r²SCAN+rVV10 relaxation of a slab, 5 runs (40 to 104 atoms): 41 to 270 s each on 16 vCPUs (Intel Xeon).", "r²SCAN+rVV10 levels of a slab (104 atoms): 140 s on 16 vCPUs (Intel Xeon)."]}